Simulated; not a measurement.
{"formula": "Y6Pt2Zn", "space_group": "Immm", "property": "optical response and colour of a metal", "method": {"name": "r²SCAN", "program": "dft", "known_error": "In our tests on 21 metals, its reflectance near 633 nm missed the measured one by 4 percentage points in the median, but by 19 to 28 in copper, TiN and AuAl₂, and in an earlier test by 38 in VN."}, "notes": ["The spectrum is that of independent particles, without local fields or spin–orbit coupling. The free electrons' damping isn't calculated, but taken as 0.1 eV. The transitions between bands are smeared by 0.1 eV, and their lifetimes, which would smooth peaks and dips, are left out.", "A reflectance is a flat surface's at normal incidence, and the colour is that of its mirror reflection in daylight. They and ε are means over polarisations. The film is free-standing and has that mean ε, and the sunlight is AM1.5G. The sphere is far smaller than the wavelength, and a value for a range is a mean over photon energy.", "The lowest plasmon is taken as the first energy at which ε₁ rises through zero with an ε₂ under 2, or under 5 if that zero is sharp. The strongest peak of energy loss can lie far higher. Over 8 eV ε₁ often grazes zero, so the plasmon can be many eV wide, and another zero could have counted. Its energy hasn't been tested against measurement."], "values": {"unscreened_plasma_energy_of_free_electrons_eV": 1.72, "least_unscreened_plasma_energy_over_polarisations_eV": 1.64, "polarisation_of_plasmon_and_onset": "none, as they are those of the mean ε", "lowest_plasmon_eV": 12.29, "interband_onset_eV": null, "reflectance_percent": {"450 nm": 52, "550 nm": 53, "633 nm": 55, "650 nm": 55}, "permittivity_at_633_nm": {"ε1": -3.3, "ε2": 18}, "interband_ε2": {"0.5 eV": 59, "0.75 eV": 46, "1 eV": 42, "1.25 eV": 31, "1.5 eV": 24, "2 eV": 17, "3 eV": 8.4, "5 eV": 7.2}, "plasmonic_quality_−ε1/ε2_at_633_nm": 0.19, "colour_CIELAB": {"L*": 78, "a*": 1, "b*": 2, "C*": 2}, "sunlight_absorbed_by_an_opaque_piece_percent": 43, "daylight_through_a_10_nm_film_percent": 29, "width_of_hyperbolic_range_eV": 0.0, "absorption_of_a_small_sphere_in_water_um2_per_um3": {"400 to 700 nm": 22, "700 to 1350 nm": 5.5}, "mean_interband_ε2_from_800_to_2500_nm": 39}, "structure": {"cell": {"a": 9.407, "b": 9.686, "c": 10.284}, "sites": [["Y", "8l", 0, 0.3073, 0.2382], ["Y", "8m", 0.1986, 0, 0.1678], ["Y", "8n", 0.2837, 0.3222, 0], ["Pt", "4g", 0, 0.1641, 0], ["Pt", "4i", 0, 0, 0.3654], ["Zn", "2b", 0, 0.5, 0.5], ["Zn", "2d", 0.5, 0, 0.5]], "relaxed_in": "r²SCAN", "starting_structure": "a guess, made by putting other elements into a known structure and scaling its cell"}, "ground_state": {"method": "r²SCAN", "program": "dft", "energy_above_hull_meV_per_atom": 40, "magnetic_order": "none"}, "notes_on_the_results": {"notes": ["The free electrons' plasma energy is 1.72 eV (1.8 along a, 1.6 along b and 1.7 along c). The mean ε₁ first rises through zero at 0.34 eV, but with an ε₂ of 85 that is too damped to count as a plasmon. The lowest zero that is sharp, or has little loss, is the plasmon at 12.29 eV.", "Up to 8 eV, the mean ε₂ of the transitions between bands has a local peak of 8.3 at 4.7 eV. It is already over 1 at 0.3 eV, the lowest energy that is looked at, so no onset is given. A clear window, in which it stays under 1 just above the plasmon, is looked for only where the plasmon lies under 5 eV.", "At 633 nm, depending on the polarisation, it reflects 54% along a, 52% along b and 59% along c, a contrast of 7 points.", "The absorption of a small sphere of it in water has no strong, clear peak between 0.5 and 5 eV, but rises to 67 μm² per μm³ by 5 eV. The sphere's plasmon needs ε₁ near −3.5 and a small ε₂.", "From 3.25 eV to 4.04 eV, ε₁ is negative for one polarisation and positive for another, and that is the widest of several such stretches. But to count as hyperbolic it has to be larger in size than ε₂ in both, and no such range is 0.05 eV wide. Within that stretch it comes nearest at 3.85 eV, where ε is 1.4 + 6.3i along a, −0.52 + 6.5i along b and −1.2 + 5.6i along c."]}, "run_times": {"this_property": ["r²SCAN single point with independent-particle optics (18 atoms, 5×5×5 k-mesh, 324 bands, k·p interpolation between the k-points): 64 s on 16 vCPUs (AMD EPYC)."]}}